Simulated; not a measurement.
{"formula": "DyPd2Ge2", "space_group": "I4/mmm", "property": "relaxed structure and formation energy", "method": {"name": "r²SCAN", "program": "our DFT code", "known_error": "On compounds of trivalent lanthanides with 4f in the core in our tests, it missed measured volumes by 1.5% and five formation enthalpies by 0.1 eV per atom on average. Its competing phases and elements may have used one too. Put on one zero, their energies agreed within 0.13 meV per atom in nine of ten, but about one magnetic run in fifty ended in another state."}, "notes": ["A learned potential took the relaxation's first steps, and DFT finished it. No distortion of lower symmetry was looked for, except any that an order of spins or orbitals brings, so the crystal may be unstable against one.", "The hull is built from a list of measured and predicted phases of these elements, in the same method. Most of those were relaxed by a learned potential and then loosely by DFT, which in a few left the potential's cell as it was.", "The states at the Fermi level are averaged over about 0.1 eV.", "Dy is calculated as trivalent, with its 4f electrons held in the core, so their moment and levels are left out. Its PAW file is pslibrary's, regenerated with an added f projector that was set by agreement with VASP.", "Holding 4f in the core leaves false steps in formation energy from one lanthanide to the next. The energy above the hull mostly cancels these steps. A frozen 4f shell overstates the lanthanides' contraction. In our r²SCAN tests against measured cells, insulators' volumes were typically 2% too large with Pr or Nd and 1 to 2% too small with Dy to Tm, against 0.5% too large with Y, La or Lu."], "caution": "Some of these results are doubtful; see the notes after them.", "structure": {"cell": {"a": 4.223, "c": 10.142}, "sites": [["Dy", "2a", 0, 0, 0], ["Pd", "4d", 0, 0.5, 0.25], ["Ge", "4e", 0, 0, 0.3811]], "relaxed_in": "r²SCAN", "before_relaxation": {"source": "a calculated one from the Materials Project", "space_group": "I4/mmm", "cell": {"a": 4.225, "c": 10.151}, "sites": [["Dy", "2a", 0, 0, 0], ["Pd", "4d", 0, 0.5, 0.25], ["Ge", "4e", 0, 0, 0.3813]]}}, "values": {"formation_energy_eV_per_atom": -0.837, "energy_above_hull_meV_per_atom": 0, "band_gap_eV": 0.0, "states_at_fermi_level_per_eV_per_atom": 0.46, "unenhanced_sommerfeld_coefficient_mJ_per_K2_per_mol_of_atoms": 1.08, "density_g_per_cm3": 9.56, "volume_Å3_per_atom": 18.09, "magnetic_order_without_4f_moments": "none", "dimensions_of_bonding": 3, "is_polar": false, "nearest_neighbours_Å": {"Ge–Ge": 2.41, "Pd–Ge": 2.5, "Dy–Ge": 3.22}, "neighbours": {"Dy": "8 Ge at 3.22 Å and 8 Pd at 3.30 Å", "Pd": "4 Ge at 2.50 Å, 4 Pd at 2.99 Å and 4 Dy at 3.30 Å", "Ge": "1 Ge at 2.41 Å, 4 Pd at 2.50 Å and 4 Dy at 3.22 Å"}, "lowest_mixture_of_other_formulas": [{"formula": "Dy3Pd4Ge4", "space_group": "Immm", "share_of_atoms": 0.733, "formation_energy_eV_per_atom": -0.966, "structure_is_by_analogy": true}, {"formula": "PdGe", "space_group": "Pnma", "share_of_atoms": 0.267, "formation_energy_eV_per_atom": -0.418, "structure_is_from": "the Materials Project"}], "energy_above_that_mixture_meV_per_atom": -18}, "notes_on_the_results": {"notes": ["The formation energy is relative to hcp Dy (taken without spin, though weak 5d moments would lower it by about 20 meV per atom), fcc Pd (ferromagnetic in r²SCAN, unlike the real metal; the moments lower it by about 10 meV per atom) and diamond Ge.", "Learned potentials relaxed some other structures of this formula and put them higher, and DFT didn't calculate them, so one may still be lower. The nearest is in space group P4/nmm, and is estimated to lie about 35 meV per atom higher.", "The relaxed crystal is itself among the listed phases, one from the Materials Project, and the Materials Project or the COD lists a sample in its space group.", "No lower state came from starting with parallel spins."]}, "run_times": {"relaxation_and_ground_state": ["The learned potential PET-OMat, first guess at the structure, which DFT may not use (5 atoms): 10 s on 4 vCPUs (AMD EPYC).", "Our DFT code, r²SCAN single point, 5 runs (5 atoms): from 7 s (128 k-points, spin-polarised) to 14 s (972 k-points) on 4 vCPUs, summing to 47 s.", "Our DFT code, r²SCAN relaxation (5 atoms, 400 k-points, 5 steps): 11 s on 4 vCPUs (AMD EPYC).", "Our DFT code, r²SCAN single point with band energies (5 atoms, 512 k-points, bands at 210 k-points): 20 s on 4 vCPUs (AMD EPYC).", "Together these used 5.9 vCPU-minutes."]}}